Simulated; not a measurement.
{"formula": "Sr4BiI5", "space_group": "C2/m", "property": "relaxed structure and formation energy", "method": {"name": "r²SCAN+rVV10", "program": "our DFT code"}, "notes": ["A learned potential took the relaxation's first steps, and DFT finished it. No distortion of lower symmetry was looked for, except any that an order of spins or orbitals brings, so the crystal may be unstable against one.", "The values with spin–orbit coupling rest on a further run, with no atom moved. All the others leave it out. In our tests on six compounds, our DFT code and VASP differed by 0.01 eV per atom on average in the coupling's effect on the formation energy.", "The hull is built from a list of measured and predicted phases of these elements, in the same method. Most of those were relaxed by a learned potential and then loosely by DFT, which in a few left the potential's cell as it was.", "Without spin–orbit coupling, which lowers free atoms of Tl, Pb, Bi and Po, the cohesive energy is too high.", "A label such as Sr1 counts that element's sites, in the structure's order.", "Our list of phases has no other structure of this formula, so none was compared.", "Without spin–orbit coupling, the gap in r²SCAN+rVV10 of a compound of Pb, Bi or Po can be far wider than the real one, as it is in PbTe and Bi₂Te₃.", "With spin–orbit coupling a gap in r²SCAN+rVV10 is usually too narrow, so it needn't be nearer the real one than the gap without."], "values": {"formation_energy_eV_per_atom": -1.763, "energy_above_hull_meV_per_atom": 7, "cohesive_energy_eV_per_atom": 3.52, "band_gap_eV": 1.64, "gap_is_direct": false, "least_direct_gap_eV": 1.68, "density_g_per_cm3": 4.51, "volume_Å3_per_atom": 43.95, "magnetic_order": "none", "formation_energy_with_spin_orbit_eV_per_atom": -1.743, "band_gap_with_spin_orbit_eV": 1.36, "least_direct_gap_with_spin_orbit_eV": 1.41, "dimensions_of_bonding": 3, "is_polar": false, "nearest_neighbours_Å": {"Sr–Bi": 3.27, "Sr–I": 3.28}, "neighbours": {"Sr1": "1 Bi at 3.27 Å and 5 I (2 at 3.28, 1 at 3.35 and 2 at 3.39 Å)", "Sr2": "2 Bi at 3.28 Å and 4 I (1 at 3.32, 2 at 3.39 and 1 at 3.41 Å)", "Bi": "6 Sr (2 at 3.27 and 4 at 3.28 Å) [octahedron, angles 86 to 94°]", "I1": "4 Sr at 3.39 Å", "I2": "4 Sr (1 at 3.35, 2 at 3.39 and 1 at 3.41 Å)", "I3": "3 Sr (2 at 3.28 and 1 at 3.32 Å)"}, "lowest_mixture_of_other_formulas": [{"formula": "Sr3BiI3", "space_group": "Pm-3m", "share_of_atoms": 0.7, "formation_energy_eV_per_atom": -1.695, "structure_is_from": "Alexandria"}, {"formula": "SrI2", "space_group": "Pnma", "share_of_atoms": 0.3, "formation_energy_eV_per_atom": -1.944, "structure_is_from": "the Materials Project"}], "energy_above_that_mixture_meV_per_atom": 7}, "structure": {"cell": {"a": 20.584, "b": 4.78, "c": 9.294, "beta": 106.03}, "sites": [["Sr", "4i", 0.1651, 0, 0.1063], ["Sr", "4i", 0.4955, 0, 0.7559], ["Bi", "2a", 0, 0, 0], ["I", "2c", 0, 0, 0.5], ["I", "4i", 0.3322, 0, 0.1509], ["I", "4i", 0.3278, 0, 0.6485]], "relaxed_in": "r²SCAN+rVV10", "before_relaxation": {"source": "a calculated one from the Open Quantum Materials Database", "space_group": "C2/m", "cell": {"a": 20.864, "b": 4.834, "c": 9.516, "beta": 104.91}, "sites": [["Sr", "4i", 0.1635, 0, 0.1033], ["Sr", "4i", 0.4975, 0, 0.7592], ["Bi", "2a", 0, 0, 0], ["I", "2c", 0, 0, 0.5], ["I", "4i", 0.3308, 0, 0.1438], ["I", "4i", 0.3319, 0, 0.6598]]}}, "notes_on_the_results": {"notes": ["Through its 5 I, Sr1 shares edges with 4 Sr, and corners with 5 Sr (Sr–I–Sr 87 to 173°). Through its 4 I, Sr2 shares an edge with 1 Sr, and corners with 9 Sr (Sr–I–Sr 87 to 180°). That count leaves out Bi.", "The formation energy is relative to fcc Sr (ferromagnetic in r²SCAN+rVV10, unlike the real metal; the moments lower that metal by about 8 meV per Sr atom), rhombohedral Bi and solid I₂.", "The relaxed crystal is itself among the listed phases, one from OQMD.", "No moments survive from a start with parallel spins.", "The band gap is indirect, from Γ to the zone-boundary point k = (1, 0, 0). The least direct gap lies at the zone-boundary point k = (1, 0, 0). Here k is in the reciprocal axes of the conventional cell."], "on_the_method": {"known_error": "On compounds with a large volume per atom in our tests, it missed measured formation enthalpies by 0.06 eV per atom and volumes by 1.7% on average. Its competing phases and elements may have used any of our builds. Put on one zero, their energies agreed within 0.13 meV per atom in nine of ten, but about one magnetic run in fifty ended in another state."}}, "run_times": {"relaxation_and_ground_state": ["The learned potential PET-MAD, first guess at the structure, which DFT may not use (10 atoms): 14 s on 4 vCPUs (Intel Xeon).", "Our DFT code, r²SCAN+rVV10 single point, 2 runs (10 atoms): 8 s (15 k-points) and 18 s (24 k-points, spin-polarised) on 4 vCPUs (Intel Xeon 6975P-C).", "Our DFT code, r²SCAN+rVV10 relaxation (10 atoms, 24 k-points, 6 steps): 25 s on 4 vCPUs (Intel Xeon 6975P-C).", "Our DFT code, r²SCAN+rVV10 relaxation (10 atoms, 96 k-points, 2 steps): 3 s on one H100 GPU.", "Our DFT code, r²SCAN+rVV10 single point with band energies, 2 runs (10 atoms, 24 k-points): 16 s (bands at 37 k-points) and 24 s (bands at 74 k-points) on 4 vCPUs.", "Our DFT code, r²SCAN+rVV10+SOC single point with band energies (10 atoms, 15 k-points, bands at 11 k-points): 31 s on 4 vCPUs (Intel Xeon 6975P-C).", "Our DFT code, r²SCAN+rVV10+SOC single point with band energies (10 atoms, 15 k-points, with a search for the band edges over many further k-points): 3 s on one H100 GPU.", "Together these used 9.1 vCPU-minutes and 6 s of an H100."]}}